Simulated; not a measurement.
{"formula": "SrZnNiF6", "space_group": "P-31c", "property": "lattice thermal conductivity", "of": {"temperature_K": 300}, "method": {"name": "the phonons' Boltzmann equation with three-phonon, four-phonon and isotope scattering but none by spins, and wave-like tunnelling between branches, on forces from r²SCAN+U", "program": "The DFT code, phono3py 4.13 and FourPhonon 1.3, with our own scripts for the force constants", "known_error": "In our test of r²SCAN near 300 K on 44 crystals that are bonded in three dimensions, it lay typically 13% above single crystals' measured values and 50% above polycrystals', and one in ten was off by a factor of 2. None of those was a metal or a magnet, or held hydrogen."}, "notes": ["The crystal is taken as perfectly ordered, and any mixing of its elements on one kind of site, as in a solid solution, would usually lower the conductivity, and greatly if their masses differ widely.", "The conductivity is a mean over directions, for the perfect lattice as it is at 0 K, whether or not that survives to this temperature.", "The force constants were fitted to the forces in 78 randomly displaced supercells, with Born charges found by perturbation theory with PBEsol+U, on the crystal as relaxed in that, with a U of 6.2 eV on Ni.", "The forces are those of the ferromagnetic state that was calculated, at 0 K. Heat that the spins carry is left out, and so is their scattering of phonons. That scattering would lower the lattice's part, above all where the spins are disordered. In our test at 300 K, MnF₂, MnO and MnTe, and NiO and Fe₂O₃ with a U, came out at 0.7 to 1.4 times their measured conductivities, but Cr₂O₃ at 3.4 times.", "The strongest bonds set the cubic forces' share, which says little of a loosely held atom.", "The carriers' medians are weighted by the heat that each mode carries, and that of the free path needn't be the product of the other two. These medians follow whichever modes still carry the heat, so more scattering can raise them.", "Branches are counted from the lowest at each wavevector.", "The phonons' mesh has 405 wavevectors, and a listed mode's share of the heat is that of all its equivalent wavevectors together. The modes nearest Γ also stand for the longer waves that the mesh misses, so their shares, and those of the lowest frequencies, depend on the mesh.", "Tunnelling between branches is in the conductivity, and is left out of the shares of the heat and of the medians.", "The heat capacity and the diffusivity too are the vibrations' alone.", "Wavevectors q are in the reciprocal axes of the conventional cell.", "The remaining notes are on the crystal's structure and ground state.", "In our tests on five chlorides and bromides, the gap in r²SCAN with a U was up to 1.5 eV too narrow. We have tested no fluoride, whose gap may be several eV too narrow.", "r²SCAN+U can choose the wrong magnetic order, or give one to a crystal that really has none."], "caution": "Some of these results are doubtful; see the notes after them.", "values": {"conductivity_W_per_m_K": 3.5, "conductivity_by_axis_W_per_m_K": {"a": 3.8, "b": 3.8, "c": 3.0}, "isotopically_pure_conductivity_W_per_m_K": 3.5, "conductivity_in_100_nm_grains_W_per_m_K": 2.7, "conductivity_by_axis_within_one_100_nm_grain_W_per_m_K": {"a": 2.9, "b": 2.9, "c": 2.4}, "frequency_below_which_heat_is_carried_in_100_nm_grains_cm-1": {"50%": 59, "90%": 148}, "percent_of_heat_by_the_lowest_three_branches_in_100_nm_grains": 54, "lattice_thermal_diffusivity_mm2_per_s": 1.4, "isochoric_heat_capacity_MJ_per_m3_K": 2.58, "heat_carriers": {"median_free_path_nm": 18, "median_speed_km_per_s": 2.5, "median_lifetime_ps": 6.6, "percent_of_heat_capacity_that_carries_half_the_heat": 0.97}, "frequency_below_which_heat_is_carried_cm-1": {"50%": 52, "90%": 127}, "percent_of_heat_by_frequency_cm-1": {"0 to 40": 28, "40 to 60": 33, "60 to 80": 13, "80 to 100": 8, "100 to 120": 5, "120 to 140": 4, "140 to 160": 2, "160 to 180": 1, "180 to 200": 1, "over 200": 4}, "percent_of_heat_by_branch": {"1": 20, "2": 24, "3": 18, "4": 7, "5": 7, "6": 4, "7 to 54": 19}, "modes_that_carry_the_most_heat": [{"branch": 3, "at": "q = (1/9, 0, 0)", "equivalent_wavevectors": 6, "frequency_cm-1": 42, "speed_km_per_s": 5.1, "lifetime_ps": 16, "percent_of_heat": 6.6}, {"branch": 1, "at": "q = (1/9, 0, 1/5)", "equivalent_wavevectors": 12, "frequency_cm-1": 23, "speed_km_per_s": 2.5, "lifetime_ps": 41, "percent_of_heat": 6.5}, {"branch": 2, "at": "q = (1/9, 0, 1/5)", "equivalent_wavevectors": 12, "frequency_cm-1": 26, "speed_km_per_s": 3.2, "lifetime_ps": 21, "percent_of_heat": 5.3}, {"branch": 3, "at": "q = (1/9, 0, 1/5)", "equivalent_wavevectors": 12, "frequency_cm-1": 53, "speed_km_per_s": 4.7, "lifetime_ps": 8.3, "percent_of_heat": 4.6}, {"branch": 2, "at": "q = (1/9, 0, 0)", "equivalent_wavevectors": 6, "frequency_cm-1": 26, "speed_km_per_s": 3.2, "lifetime_ps": 28, "percent_of_heat": 4.4}, {"branch": 2, "at": "q = (1/9, 0, 2/5)", "equivalent_wavevectors": 12, "frequency_cm-1": 43, "speed_km_per_s": 3.5, "lifetime_ps": 9.4, "percent_of_heat": 2.2}, {"branch": 2, "at": "q = (2/9, 0, 1/5)", "equivalent_wavevectors": 12, "frequency_cm-1": 49, "speed_km_per_s": 3.3, "lifetime_ps": 9.9, "percent_of_heat": 2.1}, {"branch": 3, "at": "q = (0, 0, 1/5)", "equivalent_wavevectors": 2, "frequency_cm-1": 29, "speed_km_per_s": 4.3, "lifetime_ps": 22, "percent_of_heat": 1.7}], "heat_capacity_weighted_anharmonic_linewidth_percent_of_frequency": 3.3, "cubic_forces_at_classical_thermal_displacements_percent_of_harmonic": 23, "four_phonon_percent_of_heat_carrying_phonons_scattering": 9, "tunnelling_percent_of_conductivity": 13}, "structure": {"cell": {"a": 5.279, "c": 10.448}, "sites": [["Sr", "2b", 0, 0, 0], ["Zn", "2c", "1/3", "2/3", 0.25], ["Ni", "2d", "2/3", "1/3", 0.25], ["F", "12i", 0.0031, 0.3658, 0.6434]], "relaxed_in": "r²SCAN+U (U = 2.4 eV on Ni)", "starting_structure": "a calculated one from the Alexandria database"}, "ground_state": {"method": "r²SCAN+U", "program": "dft", "energy_above_hull_meV_per_atom": 13, "magnetic_order": "ferromagnetic", "kind_of_order_is_decided_in_this_method": false}, "notes_on_the_results": {"notes": ["The conductivity would be 9% higher without four-phonon scattering, and unchanged in the relaxation-time approximation.", "Our own correction for the longest sound waves, which phono3py's mesh samples poorly, gives 12% of the conductivity.", "The grains' walls are taken to scatter every phonon. The conductivity in grains includes 0.44 W/(m K) of tunnelling, which was calculated again with the walls' scattering added to the modes' widths. The values by axis within one grain include tunnelling.", "Tunnelling isn't calculated again for the mean values without four-phonon scattering and with one isotope of each element, but is held at 0.44 W/(m K).", "By the fitted force constants, the lowest optical mode at Γ is 78 cm⁻¹, moving the atoms mostly perpendicular to c, with 48% of its kinetic energy on F, 28% on Zn and 24% on Ni; and the lowest mode of the waves that double the cell, at M, is 29 cm⁻¹, moving the atoms mostly perpendicular to c, with 40% of its kinetic energy on Sr, 34% on F, 16% on Zn and 10% on Ni. Under 40 cm⁻¹ the fit can be off by tens of cm⁻¹, and can hide a weak instability. A mode can be low because its atoms are heavy, so these shares needn't show which atom is held most loosely.", "A separate calculation of its harmonic spectrum, by frozen waves, found no imaginary mode at its own wavevectors.", "The remaining notes are on the crystal's structure and ground state.", "The magnetic order is undecided, since the lowest states are too close to rank with confidence.", "The gap depends on the order: in r²SCAN+U and on the same k-points, another state, with opposed spins and no net moment, has a gap that is 0.05 eV wider."]}, "run_times": {"this_property": ["Drawing of randomly displaced supercells: 2 s on 4 vCPUs (AMD EPYC).", "r²SCAN+U single point, 76 runs (spin-polarised): from 11 s (54 atoms, 6 k-points) to 52 s (90 atoms, 2×2×2 k-mesh) on 16 vCPUs (AMD EPYC), summing to 27 min.", "r²SCAN+U single point, 6 runs (54 atoms, 3 k-points, spin-polarised): 22 to 34 s each on 4 vCPUs (AMD EPYC), summing to 2.8 min.", "PBEsol+U single point, 2 runs (18 atoms, spin-polarised): 11 s (48 k-points) and 36 s (196 k-points) on 4 vCPUs (AMD EPYC).", "PBEsol+U relaxation (18 atoms, 48 k-points, spin-polarised, 5 steps): 17 s on 4 vCPUs (AMD EPYC).", "PBEsol+U single point with band energies, 3 runs (18 atoms, 196 k-points, spin-polarised): from 11 s (bands at 15 k-points) to 13 s (bands at 36 k-points) on 16 vCPUs (AMD EPYC), summing to 36 s.", "PBEsol+U DFPT permittivity and Born charges with their ground state (18 atoms, 48 k-points, further k-points of its own for the field's response, spin-polarised): 31 s on 16 vCPUs (AMD EPYC).", "phono3py and FourPhonon, phonon Boltzmann transport with three-phonon scattering and randomly sampled four-phonon processes, after a fit of force constants to given forces (18 atoms, 405 three-phonon q-points): 3.0 min on 16 vCPUs (AMD EPYC).", "Together these used 8.5 vCPU-hours."]}}